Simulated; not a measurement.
{"formula": "K3GdF6", "space_group": "P2_1/c", "property": "the optical frequencies, with the atoms that move in each", "method": {"name": "lattice dynamics at Γ, starting from the crystal as relaxed in r²SCAN+D4", "program": "our DFT code", "run_in": "r²SCAN+D4", "as_run": ["Our DFT code calculated the vibrations at Γ from displacements in r²SCAN+D4, for the relaxed crystal, in its magnetic order."], "in_general": "The harmonic frequencies at the zone centre of the primitive cell are calculated in the ground state's own method and magnetic order, for a metal or an insulator. They leave out the longitudinal shift, anharmonicity and the rest of the zone, so they can't show that a crystal is stable. Against 15 or more crystals' measurements, r²SCAN's and HSE06's highest frequency was typically 2 or 3% off, more if soft. Our DFT code gives the force constants, or VASP the forces on displaced atoms, from which our own scripts take them. The scripts impose the crystal's symmetry and the acoustic sum rule, and find the modes."}, "notes": ["Our DFT code calculated the vibrations at Γ from displacements in r²SCAN+D4, for the relaxed crystal, in its magnetic order."], "values": {"lowest_optical_vibration_at_Γ_in_cm⁻¹": 26, "highest_vibration_at_Γ_without_the_longitudinal_shift_in_cm⁻¹": 461}, "structure": {"cell": {"a": 6.318, "b": 6.601, "c": 10.815, "beta": 123.96}, "sites": [["K", "2a", 0, 0, 0], ["K", "4e", 0.2204, 0.0571, 0.7421], ["Gd", "2d", 0.5, 0, 0.5], ["F", "4e", 0.1639, 0.1799, 0.447], ["F", "4e", 0.2461, 0.7295, 0.4199], ["F", "4e", 0.3991, 0.0675, 0.2721]], "relaxed_in": "r²SCAN+D4", "starting_structure": "a calculated one from the Materials Project"}, "notes_on_the_results": {"notes": ["Optical vibrations at Γ in cm⁻¹, each with the element that has the largest share of its kinetic energy: 26 (48% F), 36 (55% F), 53 (63% F), 55 (79% F), 62 (58% Gd), 68 (40% Gd), 74 (81% F), 75 (68% K), 83 (65% F), 88 (55% K), 101 (58% F), 102 (64% F), 104 (62% K), 106 (84% K), 108 (69% K), 109 (47% K), 119 (58% F), 121 (57% K), 125 (53% K), 132 (61% K), 133 (39% F), 134 (69% F), 145 (43% K), 147 (55% K), 150 (72% K), 152 (57% K), 155 (50% K), 158 (56% F), 158 (56% K), 166 (46% K), 170 (54% F), 176 (75% K), 184 (73% F), 186 (70% F), 195 (85% F), 201 (51% F), 206 (98% F), 209 (53% F), 214 (69% F), 215 (99% F), 215 (87% F), 216 (49% F), 221 (89% F), 234 (72% F), 238 (99% F), 346 (86% F), 349 (85% F), 352 (84% F), 359 (100% F), 366 (83% F), 369 (100% F), 371 (100% F), 373 (84% F), 380 (82% F), 394 (99% F), 458 (100% F), 461 (100% F). In a polar crystal these are the transverse frequencies.", "Each element's frequency in cm⁻¹, if one of its atoms moved in every primitive cell, all in step, with the other atoms held, as a root mean square over sites and directions: K 140, Gd 172 and F 251. The root mean square of all the frequencies at Γ, with the three acoustic ones as zero, is 216 cm⁻¹."]}, "run_times": {"this_calculation": ["Our DFT code, r²SCAN+D4 finite-difference Γ-point phonons with their ground state (20 atoms, 24 k-points, spin-polarised): 8.9 min on 16 vCPUs (AMD EPYC)."]}}